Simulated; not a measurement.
{"material": "monolayer PbI₂ on Re(10-10)", "family": "contacts to monolayer semiconductors", "design": {"channel": "PbI2", "contact": "Re", "face": "(10-10)"}, "system": "monolayer PbI₂ on Re(10-10)", "channel": "PbI₂", "contact": "Re", "contact_structure": "hcp", "contact_face": "(10-10)", "method": "One unstrained sheet on a slab of the contact, relaxed in r²SCAN+rVV10 by our DFT code, with 0.1 eV of Gaussian smearing, from a structure that the learned potential PET-MAD had chosen and relaxed. The Fermi level and the electrostatic potential are from r²SCAN+rVV10 single points in our DFT code. The work of separation is from r²SCAN+rVV10 single points on the whole and its two parts, in our DFT code. The free sheet's HSE06 band edges, from our DFT code, with spin–orbit shifts from HSE06 runs with and without the coupling in our DFT code, are placed by the electrostatic potential at the sheet's innermost atoms. The values are the cells' weighted mean. The check against measurements used spin–orbit shifts from r²SCAN+rVV10 in VASP, and wasn't repeated with the shifts that are used here.", "check_against_measurements": {"summary": "Against published spectra of 18 monolayers on clean conductors (such as those of Bruix et al.), hole barriers were 0.20 eV off (root mean square, and 0.64 at worst), and the change from one channel to another 0.13 eV off, while three monolayer transistors' electron barriers (Xing et al. and Liu et al.) were 0.16 to 0.63 eV under the calculated ones. The change from one contact to another is much less sure: in those spectra it was 0.23 eV off, no better than predicting no change (0.20), and in devices, mostly of thicker flakes that were calculated as one sheet, it was 0.34 eV off against 0.42, a gain that rests on one laboratory's series, with only 5 of 14 large calculated changes measured at half their size or more. One more measured contact gave no result, as its relaxation didn't settle. A later comparison, with one spectrum each of MoSSe, WSSe, PtTe₂, phosphorene, arsenene and PbI₂ (such as that of Sakano et al.), was worse: their hole barriers were 0.38 eV off (0.73 for phosphorene), and a change of channel 0.41 eV, against 0.73 for predicting none. Beyond those, only the dichalcogenides of Mo and W, PtSe₂, InSe and GaSe were compared. The other properties, the metallic compounds and most of the other contacts weren't.", "properties": {"electron barrier": {"bar": "missed, with an error of 0.23 eV in a change of contact in spectra, against 0.20 for predicting no change, though it met the bar in devices and, over all the spectra, for a change of channel", "least_change_taken_as_resolved": "0.45 eV"}, "hole barrier": {"bar": "missed, with an error of 0.23 eV in a change of contact in spectra, against 0.20 for predicting no change, though it met the bar in devices and, over all the spectra, for a change of channel", "least_change_taken_as_resolved": "0.45 eV"}}, "failed": {"a barrier's change between two contacts, against spectra": "an error in a change of 0.23 eV, against a bar of 0.40 and 0.20 for predicting no change, though it beat that against devices"}}, "limits": "This is an ideal, clean and static contact to an undoped sheet, unlike a metal that is evaporated straight onto one. The free sheet's edges are moved rigidly, which leaves out the contact's screening of the gap and the mixing of their states. Barriers read from transistors can be far lower. Only pure Fe, Co and Ni have spin, and no charge density wave is looked for, though a contact's free top layer can relax into one. The sheet can shift one thin slab's work function by up to about 0.3 eV.", "caution": "Some of these results are doubtful; see the notes after them.", "definitions": "The electron barrier is the sheet's conduction edge less the Fermi level, and the hole barrier the Fermi level less its valence edge. The spacing is between the two facing planes of atoms. The work of separation parts the two without letting either relax.", "free_sheet": {"structure": "1T", "lattice_A": [4.556, 4.556], "ionisation_energy_eV": 6.732, "electron_affinity_eV": 4.278}, "values": {"electron_barrier_eV": null, "hole_barrier_eV": null, "work_function_of_slab_underside_eV": 4.873, "vacuum_level_change_on_adding_sheet_eV": -0.939, "rigid_work_of_separation_J_per_m2": 0.645, "spacing_between_outer_planes_A": 2.678}, "cells": [{"contact_thickness": "8 planes", "contact_strains": [0.0232, -0.0441], "area_A2": 35.95, "weight": 0.5, "values": {"electron_barrier_eV": null, "hole_barrier_eV": null, "work_function_of_slab_underside_eV": 4.885, "vacuum_level_change_on_adding_sheet_eV": -0.95, "rigid_work_of_separation_J_per_m2": 0.639, "spacing_between_outer_planes_A": 2.676}, "largest_force_eV_per_A": 0.03, "structure_from_learned_potential": {"cell_A": [[4.556, 0.0, 0.0], [0.0, 7.891, 0.0], [0.0, 0.0, 28.603]], "symbols": ["I", "Pb", "I", "I", "Pb", "I", "Re", "Re", "Re", "Re", "Re", "Re", "Re", "Re", "Re", "Re", "Re", "Re", "Re", "Re", "Re", "Re", "Re", "Re", "Re", "Re", "Re", "Re", "Re", "Re"], "positions_A": [[1.269, 2.682, 21.603], [1.535, 5.288, 19.679], [3.991, 3.953, 17.632], [3.843, 6.615, 21.56], [3.579, 9.242, 19.739], [5.735, 7.912, 17.793], [0.024, -0.007, 14.835], [-0.003, 2.618, 14.794], [-0.006, 5.26, 14.794], [2.292, 6.581, 14.134], [2.294, 1.322, 14.13], [2.254, 3.952, 14.114], [0.0, 6.576, 12.522], [0.0, 1.315, 12.522], [0.0, 3.945, 12.522], [2.278, 5.26, 11.725], [2.278, 0.0, 11.725], [2.278, 2.63, 11.725], [0.0, 5.26, 10.083], [0.0, 0.0, 10.083], [0.0, 2.63, 10.083], [2.278, 3.945, 9.275], [2.278, 6.576, 9.275], [2.278, 1.315, 9.275], [0.0, 3.945, 7.671], [0.0, 6.576, 7.671], [0.0, 1.315, 7.671], [2.278, 2.63, 7.0], [2.278, 5.26, 7.0], [2.278, 0.0, 7.0]]}, "structure_after_dft": {"cell_A": [[4.556, 0.0, 0.0], [0.0, 7.891, 0.0], [0.0, 0.0, 28.603]], "symbols": ["I", "Pb", "I", "I", "Pb", "I", "Re", "Re", "Re", "Re", "Re", "Re", "Re", "Re", "Re", "Re", "Re", "Re", "Re", "Re", "Re", "Re", "Re", "Re", "Re", "Re", "Re", "Re", "Re", "Re"], "positions_A": [[1.208, 2.684, 21.457], [1.518, 5.28, 19.501], [3.963, 3.982, 17.479], [3.85, 6.646, 21.391], [3.581, 9.264, 19.559], [5.677, 7.906, 17.618], [0.009, -0.002, 14.905], [-0.008, 2.625, 14.857], [-0.004, 5.266, 14.854], [2.292, 6.568, 14.137], [2.289, 1.325, 14.136], [2.258, 3.946, 14.13], [0.0, 6.576, 12.575], [0.0, 1.315, 12.575], [0.0, 3.945, 12.575], [2.278, 5.26, 11.755], [2.278, 0.0, 11.755], [2.278, 2.63, 11.755], [0.0, 5.26, 10.142], [0.0, 0.0, 10.142], [0.0, 2.63, 10.142], [2.278, 3.945, 9.317], [2.278, 6.576, 9.317], [2.278, 1.315, 9.317], [0.0, 3.945, 7.716], [0.0, 6.576, 7.716], [0.0, 1.315, 7.716], [2.278, 2.63, 7.044], [2.278, 5.26, 7.044], [2.278, 0.0, 7.044]]}}, {"contact_thickness": "10 planes", "contact_strains": [0.0232, -0.0441], "area_A2": 35.95, "weight": 0.5, "values": {"electron_barrier_eV": null, "hole_barrier_eV": null, "work_function_of_slab_underside_eV": 4.86, "vacuum_level_change_on_adding_sheet_eV": -0.928, "rigid_work_of_separation_J_per_m2": 0.65, "spacing_between_outer_planes_A": 2.679}, "largest_force_eV_per_A": 0.021, "structure_from_learned_potential": {"cell_A": [[4.556, 0.0, 0.0], [0.0, 7.891, 0.0], [0.0, 0.0, 31.024]], "symbols": ["I", "Pb", "I", "I", "Pb", "I", "Re", "Re", "Re", "Re", "Re", "Re", "Re", "Re", "Re", "Re", "Re", "Re", "Re", "Re", "Re", "Re", "Re", "Re", "Re", "Re", "Re", "Re", "Re", "Re", "Re", "Re", "Re", "Re", "Re", "Re"], "positions_A": [[3.857, 1.351, 23.977], [3.604, 3.985, 22.169], [5.749, 2.661, 20.208], [5.848, 5.323, 24.024], [6.103, 7.926, 22.084], [8.55, 6.592, 20.044], [-0.005, -0.0, 17.208], [0.023, 2.623, 17.248], [-0.002, 5.248, 17.207], [2.255, 6.58, 16.527], [2.292, 1.318, 16.547], [2.294, 3.95, 16.545], [0.0, 6.576, 14.937], [0.0, 1.315, 14.937], [0.0, 3.945, 14.937], [2.278, 5.26, 14.13], [2.278, 0.0, 14.13], [2.278, 2.63, 14.13], [0.0, 5.26, 12.512], [0.0, 0.0, 12.512], [0.0, 2.63, 12.512], [2.278, 3.945, 11.71], [2.278, 6.576, 11.71], [2.278, 1.315, 11.71], [0.0, 3.945, 10.089], [0.0, 6.576, 10.089], [0.0, 1.315, 10.089], [2.278, 2.63, 9.276], [2.278, 5.26, 9.276], [2.278, 0.0, 9.276], [0.0, 2.63, 7.672], [0.0, 5.26, 7.672], [0.0, 0.0, 7.672], [2.278, 1.315, 7.0], [2.278, 3.945, 7.0], [2.278, 6.576, 7.0]]}, "structure_after_dft": {"cell_A": [[4.556, 0.0, 0.0], [0.0, 7.891, 0.0], [0.0, 0.0, 31.024]], "symbols": ["I", "Pb", "I", "I", "Pb", "I", "Re", "Re", "Re", "Re", "Re", "Re", "Re", "Re", "Re", "Re", "Re", "Re", "Re", "Re", "Re", "Re", "Re", "Re", "Re", "Re", "Re", "Re", "Re", "Re", "Re", "Re", "Re", "Re", "Re", "Re"], "positions_A": [[3.842, 1.41, 23.804], [3.558, 4.017, 21.96], [5.655, 2.65, 20.021], [5.737, 5.323, 23.868], [6.061, 7.924, 21.913], [8.515, 6.631, 19.883], [-0.005, 0.002, 17.257], [0.008, 2.628, 17.303], [-0.007, 5.256, 17.259], [2.259, 6.575, 16.528], [2.29, 1.308, 16.537], [2.289, 3.954, 16.535], [0.0, 6.576, 14.979], [0.0, 1.315, 14.979], [0.0, 3.945, 14.979], [2.278, 5.26, 14.154], [2.278, 0.0, 14.154], [2.278, 2.63, 14.154], [0.0, 5.26, 12.555], [0.0, 0.0, 12.555], [0.0, 2.63, 12.555], [2.278, 3.945, 11.738], [2.278, 6.576, 11.738], [2.278, 1.315, 11.738], [0.0, 3.945, 10.135], [0.0, 6.576, 10.135], [0.0, 1.315, 10.135], [2.278, 2.63, 9.304], [2.278, 5.26, 9.304], [2.278, 0.0, 9.304], [0.0, 2.63, 7.722], [0.0, 5.26, 7.722], [0.0, 0.0, 7.722], [2.278, 1.315, 7.038], [2.278, 3.945, 7.038], [2.278, 6.576, 7.038]]}}], "notes_on_the_results": {"why_null": "Values of electron_barrier_eV and hole_barrier_eV that aren't known to be sound are left out.", "notes": ["some of the sheet's atoms lie about a bond's length from the contact's, so mixed states may lie in its gap"]}, "run_times": ["starting structure from the learned potential PET-MAD, 2 runs (30 to 36 atoms): 28 to 33 s each on 16 vCPUs (AMD EPYC).", "r²SCAN+rVV10 relaxation in our DFT code, 2 runs (30 to 36 atoms): 70 to 160 s each on 16 vCPUs (AMD EPYC).", "r²SCAN+rVV10 single point in our DFT code, 2 runs (30 to 36 atoms): 66 to 151 s each on 16 vCPUs (AMD EPYC, Intel Xeon).", "r²SCAN+rVV10 single points on the whole and its two parts in our DFT code, 2 runs (30 to 36 atoms): 105 to 120 s each on 16 vCPUs (AMD EPYC, Intel Xeon).", "HSE06 run on the free sheet of PbI₂ for its spin–orbit shifts, without the coupling, started from r²SCAN, in our DFT code (3 atoms): 760 s on 16 vCPUs (Intel Xeon).", "HSE06 run on the free sheet of PbI₂ for its spin–orbit shifts, with the coupling, started from r²SCAN, in our DFT code (3 atoms): 3,174 s on 16 vCPUs (Intel Xeon)."]}